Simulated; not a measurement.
{"formula": "Ca(SH)Cl", "space_group": "C2/m", "property": "refractive index and optical absorption", "method": {"name": "r²SCAN+rVV10 by independent particles, moved to HSE06's gap, without excitons, local fields, phonons or spin–orbit coupling", "program": "dft", "known_error": "In our tests on 54 crystals with direct gaps over 1.2 eV, it missed the refractive index measured below the gap by 3% on average, while Abbe numbers were about a quarter too high, and absorption near the edge was often only half the measured."}, "notes": ["Local fields would lower the index and the absorption most for light polarised perpendicular to its layers. In our tests on four layered semiconductors, that index less the one within the layers was 0.2 to 0.6 too high, so a large birefringence may be half the real one, and a small one many times too small or of the wrong sign.", "Coordinates of k are in the reciprocal axes of the conventional cell.", "The remaining notes are on the crystal's structure and ground state.", "The gap in r²SCAN+rVV10 is typically 20 to 30% too narrow, by our tests."], "structure": {"cell": {"a": 12.333, "b": 4.166, "c": 7.327, "beta": 102.36}, "sites": [["Ca", "4i", 0.2417, 0, 0.2378], ["H", "4i", 0.4737, 0, 0.6602], ["S", "4i", 0.3626, 0, 0.6121], ["Cl", "4i", 0.1347, 0, 0.8693]], "relaxed_in": "r²SCAN+rVV10", "starting_structure": "a calculated one, made by putting other elements into a structure from the Materials Project or the Crystallography Open Database and relaxing it with the learned potential PET-OMat"}, "values": {"refractive_index_at_long_wavelengths": 1.74, "electronic_permittivity": 3.02, "refractive_index_at_589_nm": 1.77, "refractive_index_at_589_nm_by_polarisation": {"perpendicular to the bc plane": 1.76, "along b": 1.77, "along c": 1.77}, "birefringence_at_long_wavelengths": 0.01, "birefringence_at_589_nm": 0.014, "abbe_number": 34, "onset_of_direct_absorption_at_1_per_μm_eV": 5.61, "onset_above_band_gap_eV": 0.59, "onset_of_direct_absorption_at_10_per_μm_eV": 5.92, "direct_absorption_at_589_nm_per_μm": 0, "efficiency_of_an_ideal_solar_cell_0.5_μm_thick_by_direct_absorption_percent": 0.0}, "ground_state": {"method": "r²SCAN+rVV10", "program": "dft", "energy_above_hull_meV_per_atom": 51, "magnetic_order": "none"}, "notes_on_the_results": {"notes": ["Every transition is moved up by 0.86 eV, which makes the least direct gap 5.10 eV, as in HSE06. The band gap in HSE06 is 5.02 eV, and without phonons nothing is absorbed between the two.", "The transition across r²SCAN+rVV10's least direct gap, at the zone-boundary point k = (1, 0, 0), is forbidden or nearly so: its Kane energy 2|p|²/m is under 0.01 eV. The first transition at that point whose mean Kane energy is 1 eV or more lies 0.75 eV higher.", "Direct absorption that is under 1 per μm, but can still matter in a thick piece, begins at the least direct gap of 5.10 eV.", "Some polarisation reaches 1 per μm at 5.40 eV, and at 5.76 eV all of them do, a spread of 0.36 eV. The first polarisation lies along b and the last at 4° from c, 90° apart.", "Up to 12 eV, the mean ε₂, smoothed by 0.1 eV, has peaks of 2.8 at 6.4 eV and 5.1 at 8.8 eV.", "The onsets share the error of HSE06's gap. In our tests on crystals other than halides to which it gave 4 to 6 eV, HSE06 missed 14 measured band gaps by 0.4 eV on average, nearly always too narrow, and 28 edges of absorption by as much, either way."]}, "run_times": {"this_property": ["HSE06 single point with band energies (8 atoms, 36 k-points, bands at 3 k-points): 10 s on 16 vCPUs (Intel Xeon).", "r²SCAN+rVV10 single point with independent-particle optics (8 atoms, 108 k-points, 69 bands, k·p interpolation between the k-points): 63 s on 4 vCPUs (Intel Xeon).", "r²SCAN+rVV10 single point with independent-particle optics (8 atoms, 108 k-points, 1 k-point for the optics, 29 empty bands): 22 s on 4 vCPUs (Intel Xeon).", "Together these used 8.3 vCPU-minutes."]}}